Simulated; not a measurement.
{"formula": "Ti3NbAl2C2", "space_group": "P3m1", "property": "surface energy and work function", "of": {"face": "(1 0 -1 1)", "terminations": ["half a plane of C, with Al at 0.20 Å, Ti at 0.64 Å and Ti at 1.08 Å beneath it as cut", "half a plane of C, with Al at 0.23 Å, Ti at 0.66 Å and Nb at 1.11 Å beneath it as cut"]}, "method": {"name": "r²SCAN on a slab", "program": "dft", "known_error": "In our r²SCAN tests, work functions were 0.2 eV too low on average and up to 0.7 (37 faces of 16 crystals), and five elements' mean surface energies within 21% of measurement; compounds' are untested."}, "notes": ["The surface stress is rough: in our test on one face of a metal, it went from 0.8 to 1.9 N/m with the mesh and the thickness.", "The cut leaves half of one plane on each side, and a face that ends in a whole plane can have very different values.", "The slab's two sides differ, so its energy and stress are their means, and any pair of numbers is in the order of the terminations.", "The slab is bare and stoichiometric. A learned potential (PET-OMat) chose its cut and starting positions, from which r²SCAN relaxed it, with its middle held. A reconstruction may have been missed, and no other thickness was tried."], "structure": {"cell": {"a": 3.059, "c": 13.828}, "sites": [["Ti", "1a", 0, 0, 0], ["Ti", "1a", 0, 0, 0.3298], ["Ti", "1b", "1/3", "2/3", 0.4962], ["Nb", "1b", "1/3", "2/3", 0.8247], ["Al", "1a", 0, 0, 0.66], ["Al", "1b", "1/3", "2/3", 0.1653], ["C", "1c", "2/3", "1/3", 0.4126], ["C", "1c", "2/3", "1/3", 0.9184]], "relaxed_in": "r²SCAN", "starting_structure": "a calculated one from the Materials Project", "slab": {"atoms": 64, "thickness_A": 10.4, "surface_cell": {"a": 6.12, "b": 14.16, "gamma": 83.8}}}, "values": {"mean_surface_energy_J_per_m2": 2.38, "work_function_eV": [4.34, 4.37], "mean_tensile_surface_stress_averaged_over_directions_N_per_m": 1.2, "outer_atoms_move_out_from_slab_middle_A": [{"C": -0.17}, {"C": -0.16}]}, "ground_state": {"method": "r²SCAN", "program": "dft", "energy_above_hull_meV_per_atom": 7, "magnetic_order": "none"}, "notes_on_the_results": {"notes": ["The cut breaks 18.6 Ti–Ti (2.90 to 3.06 Å), 9.3 Al–Al (3.06 Å), 8.1 Ti–C (2.10 to 2.11 Å), 7.0 Ti–Al (2.87 to 2.89 Å), 4.6 Nb–Nb (3.06 Å), 3.5 Nb–C (2.19 Å), 2.3 Nb–Al (2.88 Å) and 2.3 Ti–Nb (3.00 Å) bonds per nm², for the two new faces together.", "Another cut of this face gives 2.32 J/m², as the mean of its two sides."]}, "run_times": {"this_property": ["The learned potential PET-OMat, first guess at the structure, which DFT may not use (8 atoms): 8 s on 4 vCPUs (Intel Xeon).", "The learned potential PET-OMat, screening and relaxations of candidate slabs, 3 runs (at most 112 atoms): from 62 s (1 face) to 4.4 min (14 faces) on 16 vCPUs (AMD EPYC), summing to 7.1 min.", "r²SCAN relaxation in a fixed cell, 3 runs (cell with vacuum): from 24 s (8 atoms, 144 k-points, 4 steps) to 14 min (32 atoms, 36 k-points, 5 steps) on 4 vCPUs, summing to 15 min.", "r²SCAN relaxation in a fixed cell (32 atoms, 36 k-points, cell with vacuum, 5 steps): 5 s on one H100 GPU.", "r²SCAN single point, 7 runs: from 13 s (8 atoms, 324 k-points, cell with vacuum) to 3.9 min (32 atoms, 72 k-points, cell with vacuum) on 4 vCPUs, summing to 12 min.", "r²SCAN relaxation in a fixed cell (64 atoms, 18 k-points, cell with vacuum, 6 steps): 2.8 min on 16 vCPUs (Intel Xeon).", "r²SCAN single point, 2 runs: 37 s (16 atoms, 900 k-points) and 1.8 min (64 atoms, 36 k-points, cell with vacuum) on 16 vCPUs.", "Together these used 5.1 vCPU-hours and 5 s of an H100.", "These runs were for 5 cuts of its faces together."]}}